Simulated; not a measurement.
{"formula": "RuIn3", "space_group": "P4_2/mnm", "property": "point defect", "of": {"defect": "Ga on In's site", "site": ["In", "4c", 0, 0.5, 0]}, "method": {"name": "r²SCAN supercell at one k-point, searched from several starting structures in PBEsol, corrected for its size, and set against HSE06's band edges", "program": "VASP 6.6.1, with our DFT code for the band edges and the permittivity, and pydefect 0.10.1 for the correction", "known_error": "This sort of defect wasn't checked systematically, but donors' levels deeper than 0.1 eV were 0.4 eV from measured ones on average, and anion vacancies' 0.6 eV; formation energies were 0.5 eV off for Schottky and Frenkel pairs, nearly all in halides, and a like calculation of neutral oxygen vacancies was 0.8 eV off."}, "notes": ["An electron that might trap itself beside it wasn't sought. Only the nearest neighbours are listed, so longer bonds may be left out.", "The remaining notes are on the crystal's structure and ground state.", "In an intermetallic compound, boride, carbide or silicide of a transition metal, the gap in r²SCAN can be too wide as well as too narrow."], "structure": {"cell": {"a": 7.023, "c": 7.298}, "sites": [["Ru", "4f", 0.1561, 0.1561, 0], ["In", "4c", 0, 0.5, 0], ["In", "8j", 0.3449, 0.3449, 0.2636]], "relaxed_in": "r²SCAN", "starting_structure": "a calculated one from the Materials Project"}, "values": {"host_band_gap_eV": 0.56, "stable_charges": [0], "transition_levels": [], "formation_energy_with_fermi_level_at_valence_band_top_eV": {"0": 0.08}, "formation_energy_with_fermi_level_in_mid_gap_eV": 0.08, "growth_for_these_energies": {"favours_the_defect": "most", "chemical_potentials_from_elements_at_0_K_eV": {"Ga": -0.28, "In": -0.07}, "in_equilibrium_with": ["solid RuGa₃ from the Materials Project"]}}, "ground_state": {"method": "r²SCAN", "program": "our DFT code", "energy_above_hull_meV_per_atom": 0, "magnetic_order": "none"}, "notes_on_the_results": {"notes": ["Charges from +2 to −2 were calculated, in a supercell of 48 atoms whose images lie 9.9 Å apart. There, at one mean-value k-point, away from Γ, VASP relaxed 13 defect structures with PBEsol, and then, with r²SCAN, the best at each charge that the defect held. A relaxation stops, often at its first step in the second functional, once it is predicted to gain under 4 meV more in the first or 8 meV in the second, and that gain is counted. One that runs out of steps may have up to 50 meV left. The size correction (after Kumagai and Oba) uses a static permittivity of 35 to 39 by axis. Of two sites it is on the one that is lowest at a charge of 0, by 0.20 eV in PBEsol. Its other charges were started only there, and on another site its levels may differ.", "Aligned by the mean electrostatic potential, HSE06's valence-band top lies 0.14 eV below r²SCAN's, and its conduction-band bottom 0.03 eV above r²SCAN's, whose gap is 0.40 eV with the supercell's settings. Unless it is said below, a deep level stays put while those edges move, so its depth changes by that edge's shift.", "The defect is neutral at every Fermi level, with no level in the gap.", "At a charge of 0, it has 2 Ru at 2.52 Å and 4 In at 3.12 Å, where In had 2 Ru at 2.65 Å and 4 In at 3.17 Å."]}, "run_times": {"this_property": ["Our DFT code, r²SCAN single point (16 atoms, 36 k-points): 10 s on 4 vCPUs (AMD EPYC).", "Our DFT code, HSE06 single point with band energies (16 atoms, 54 k-points, bands at 7 k-points): 4.2 min on 16 vCPUs (AMD EPYC).", "Our DFT code, r²SCAN single point with band energies (16 atoms, 54 k-points, bands at 4 k-points): 9 s on 4 vCPUs (AMD EPYC).", "Our DFT code, r²SCAN DFPT Γ-point phonons, permittivity and Born charges with their ground state (16 atoms, 108 k-points, 108-point k-mesh for the density and further k-points of its own for the field's response): 2.0 min on 16 vCPUs (AMD EPYC).", "pydefect, finite-size charge corrections, 11 runs: 2 to 3 s each on 4 vCPUs (AMD EPYC), summing to 24 s.", "Its runs, timed or not, include those on the perfect crystal, and any on an element, but not those behind its hull of competing phases."]}}